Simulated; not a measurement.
{"formula": "Sr4SnSi3", "space_group": "Pmm2", "property": "Bader charges", "method": {"name": "r²SCAN, with Bader's analysis of the density", "program": "our DFT code", "known_error": "In our tests on over 100 crystals, our DFT code's and VASP's mean charges of an element differed by 0.01 e in the median, and by about 0.3 e at most, in perchlorates, where our DFT code's match a calculation with all the electrons."}, "notes": ["Sites are numbered by element in the order of the structure's list, and are given only where an element's atoms differ by 0.05 e or more.", "A Bader charge is not an oxidation state: in a salt it's usually smaller, and in an alloy it also counts how the atoms share the space.", "Our own script averages the atoms' charges, and gives any maximum of the density on a bond between two like atoms of a non-metal or metalloid to those atoms.", "Electrons between the atoms, as in an electride, count as an atom's unless the density has a maximum there.", "The values leave out spin–orbit coupling."], "structure": {"cell": {"a": 4.186, "b": 4.894, "c": 11.532}, "sites": [["Sr", "1a", 0, 0, 0], ["Sr", "1b", 0, 0.5, 0.4841], ["Sr", "1c", 0.5, 0, 0.2649], ["Sr", "1d", 0.5, 0.5, 0.7728], ["Sn", "1a", 0, 0, 0.6982], ["Si", "1b", 0, 0.5, 0.1927], ["Si", "1c", 0.5, 0, 0.5506], ["Si", "1d", 0.5, 0.5, 0.0683]], "relaxed_in": "r²SCAN", "starting_structure": "a calculated one, made by putting other elements into a structure from the Materials Project or the Crystallography Open Database and relaxing it with the learned potential PET-OMat"}, "values": {"mean_charges_e": {"Sr": 1.31, "Sn": -1.21, "Si": -1.34}, "charges_of_unlike_sites_e": {"Si1": -1.31, "Si2": -1.39, "Si3": -1.31}, "mean_basin_volumes_Å3": {"Sr": 21.7, "Sn": 40.9, "Si": 36.1}}, "ground_state": {"method": "r²SCAN", "program": "our DFT code", "energy_above_hull_meV_per_atom": 32, "magnetic_order": "none"}, "run_times": {"this_property": ["Our DFT code, r²SCAN single point with Bader charges (8 atoms, 378 k-points): 30 s on 4 vCPUs (AMD EPYC)."]}}